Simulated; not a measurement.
{"formula": "Hf3Cu2Al3", "space_group": "Cmcm", "property": "optical response and colour of a metal", "method": {"name": "r²SCAN", "program": "dft", "known_error": "In our tests on 21 metals, its reflectance near 633 nm missed the measured one by 4 percentage points in the median, but by 19 to 28 in copper, TiN and AuAl₂, and in an earlier test by 38 in VN."}, "notes": ["The spectrum is that of independent particles, without local fields or spin–orbit coupling. The free electrons' damping isn't calculated, but taken as 0.1 eV. The transitions between bands are smeared by 0.1 eV, and their lifetimes, which would smooth peaks and dips, are left out.", "A reflectance is a flat surface's at normal incidence, and the colour is that of its mirror reflection in daylight. They and ε are means over polarisations. The film is free-standing and has that mean ε, and the sunlight is AM1.5G. The sphere is far smaller than the wavelength, and a value for a range is a mean over photon energy.", "r²SCAN puts the filled d bands of Cu too high, so any transitions from them begin too low, in a true metal by some tenths of an eV.", "The lowest plasmon is taken as the first energy at which ε₁ rises through zero with an ε₂ under 2, or under 5 if that zero is sharp. The strongest peak of energy loss can lie far higher. Over 8 eV ε₁ often grazes zero, so the plasmon can be many eV wide, and another zero could have counted. Its energy hasn't been tested against measurement."], "structure": {"cell": {"a": 4.057, "b": 9.865, "c": 13.554}, "sites": [["Hf", "4c", 0, 0.1468, 0.25], ["Hf", "8f", 0, 0.426, 0.117], ["Cu", "8f", 0, 0.2874, 0.6052], ["Al", "4c", 0, 0.8588, 0.25], ["Al", "8f", 0, 0.1244, 0.0374]], "relaxed_in": "r²SCAN", "starting_structure": "a calculated one from the Alexandria database"}, "values": {"unscreened_plasma_energy_of_free_electrons_eV": 3.16, "least_unscreened_plasma_energy_over_polarisations_eV": 2.9, "polarisation_of_plasmon_and_onset": "along b", "lowest_plasmon_eV": 16.4, "interband_onset_eV": null, "reflectance_percent": {"450 nm": 38, "550 nm": 50, "633 nm": 54, "650 nm": 54}, "permittivity_at_633_nm": {"ε1": -2.9, "ε2": 16}, "interband_ε2": {"0.5 eV": 83, "0.75 eV": 39, "1 eV": 31, "1.25 eV": 29, "1.5 eV": 21, "2 eV": 15, "3 eV": 10, "5 eV": 9.9}, "plasmonic_quality_−ε1/ε2_at_633_nm": 0.19, "colour_CIELAB": {"L*": 75, "a*": 0, "b*": 12, "C*": 12}, "sunlight_absorbed_by_an_opaque_piece_percent": 44, "daylight_through_a_10_nm_film_percent": 34, "width_of_hyperbolic_range_eV": 0.0, "absorption_of_a_small_sphere_in_water_um2_per_um3": {"400 to 700 nm": 20, "700 to 1350 nm": 6.0}, "mean_interband_ε2_from_800_to_2500_nm": 37}, "ground_state": {"method": "r²SCAN", "program": "dft", "energy_above_hull_meV_per_atom": 61, "magnetic_order": "none"}, "notes_on_the_results": {"notes": ["The free electrons' plasma energy is 3.16 eV (3.2 along a, 3.3 along b and 2.9 along c). The plasmon is given for light polarised along b, where the crystal conducts best. That polarisation's ε₁ first rises through zero at 2.58 eV, but with an ε₂ of 8.4 that is too damped to count as a plasmon. The lowest zero that is sharp, or has little loss, is the plasmon at 16.40 eV.", "Up to 8 eV, the mean ε₂ of the transitions between bands has a local peak of 12 at 5.7 eV. For light polarised along b, the ε₂ of the transitions between bands is already over 1 at 0.3 eV, the lowest energy that is looked at, so no onset is given. A clear window, in which it stays under 1 just above the plasmon, is looked for only where the plasmon lies under 5 eV.", "At 633 nm, depending on the polarisation, it reflects 49% along a, 57% along b and 54% along c, a contrast of 8 points.", "The absorption of a small sphere of it in water has no strong, clear peak between 0.5 and 5 eV. The sphere's plasmon needs ε₁ near −3.5 and a small ε₂.", "From 0.84 eV to 1.19 eV, ε₁ is negative for one polarisation and positive for another, and that is the widest of several such stretches. But to count as hyperbolic it has to be larger in size than ε₂ in both, and no such range is 0.05 eV wide. Within that stretch it comes nearest at 1.08 eV, where ε is 6.6 + 34i along a, −12 + 31i along b and −8.6 + 25i along c."]}, "run_times": {"this_property": ["r²SCAN single point with independent-particle optics (16 atoms, 288 k-points, 144-point k-mesh for the optics, 239 bands, k·p interpolation between the k-points): 55 s on 16 vCPUs (AMD EPYC)."]}}